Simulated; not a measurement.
{"formula": "TiSn2O6", "space_group": "P4_2/mnm", "property": "Mössbauer parameters", "of": {"nucleus": "119Sn"}, "method": {"name": "r²SCAN", "program": "dft", "known_error": "In our tests its isomer shifts missed 27 measured ones by 0.12 mm/s on average, and its splittings were typically a quarter off, and too large for tin(II)."}, "notes": ["The parameters are for atoms at rest. Velocities are for the γ ray of 23.87 keV. The splitting has the sign of eQVzz, for the excited level's tabulated quadrupole moment Q of −132 mb (Stone, IAEA, INDC(NDS)-0833, 2021).", "The isomer shift is against CaSnO₃ or SnO₂, from the density at the nucleus by a straight line that is fitted to the measured shifts of 27 sites. How well it ranks similar crystals hasn't been tested.", "Spin–orbit coupling is left out, which can move the gradients at and beside Sn. In our tests it moved some heavy elements' by next to nothing, and Bi's in Bi₂Se₃ by over half.", "The remaining notes are on the crystal's structure and ground state.", "The gap in r²SCAN is typically 20 to 30% too narrow, by our tests."], "structure": {"cell": {"a": 4.704, "c": 9.383}, "sites": [["Ti", "2a", 0, 0, 0], ["Sn", "4e", 0, 0, 0.3338], ["O", "4f", 0.2971, 0.2971, 0], ["O", "8j", 0.3089, 0.3089, 0.3395]], "relaxed_in": "r²SCAN", "starting_structure": "a calculated one from the Open Quantum Materials Database"}, "values": {"sites": {"Sn": {"isomer_shift_mm_per_s": 0.06, "quadrupole_splitting_mm_per_s": -0.41, "Vzz_1e21_V_per_m2": 4.55, "asymmetry": 0.69, "Vzz_axis": "at right angles to c"}}}, "ground_state": {"method": "r²SCAN", "program": "dft", "energy_above_hull_meV_per_atom": 33, "magnetic_order": "none"}, "notes_on_the_results": {"notes": ["By Löwdin's projections, Sn's valence shell holds 0.80 s and 1.44 p electrons, of which the p orbital along the axis of Vzz holds 0.46 electrons, and the two across it 0.49 each on average. These counts move charge from anions to cations, so they compare only between sites with like neighbours, and to about 0.03 electron. In our tests an imbalance of under 0.2 electron followed the gradient poorly. In a few test crystals an s electron was worth about +3.6 mm/s of shift, and a p electron −0.4."]}, "run_times": {"this_property": ["r²SCAN single point with electric field gradients (18 atoms, 192 k-points): 7 s on 4 vCPUs (AMD EPYC).", "r²SCAN single point (18 atoms, 192 k-points): 18 s on 4 vCPUs (AMD EPYC).", "Together these used 1.7 vCPU-minutes."]}}